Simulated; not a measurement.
{"formula": "RbBiSn2Cl8", "space_group": "P-1", "property": "electric field gradients and quadrupole couplings", "method": {"name": "r²SCAN+rVV10", "program": "dft", "known_error": "In our tests on 74 crystals, 83 quadrupole couplings of various elements lay typically 10% from the measured ones, and within 25% four times in five, though small ones can be far off."}, "notes": ["The gradients are for atoms at rest. Vzz is the tensor's principal value of largest size. A coupling is the size of eQVzz/h, for the isotope's tabulated quadrupole moment Q (Stone, IAEA, INDC(NDS)-0833, 2021, and for Bi arXiv:2503.19488). A site's number counts its element's sites in the structure's order. The gradients are calculated with harder PAW data than usual, which can change the gradients at elements other than Bi by about a tenth.", "Spin–orbit coupling is left out, which can move the gradients at and beside Bi and Sn. In our tests it moved some heavy elements' by next to nothing, and Bi's in Bi₂Se₃ by over half.", "The remaining notes are on the crystal's structure and ground state.", "Without spin–orbit coupling, the gap in r²SCAN+rVV10 of a compound of Pb, Bi or Po can be far wider than the real one, as it is in PbTe and Bi₂Te₃.", "With spin–orbit coupling a gap in r²SCAN+rVV10 is usually too narrow, so it needn't be nearer the real one than the gap without."], "caution": "The crystal's structure or ground state is in some doubt; see the notes after the results.", "values": {"sites": {"Rb": {"Vzz_1e21_V_per_m2": -5.11, "asymmetry": 0.36, "isotope": "87Rb", "quadrupole_coupling_size_MHz": 16.5, "highest_NQR_line_MHz": 8.43}, "Bi": {"Vzz_1e21_V_per_m2": -11.8, "asymmetry": 0.57, "Vzz_axis": "at 13° to its shortest bond (to Cl)", "isotope": "209Bi", "quadrupole_coupling_size_MHz": 121, "highest_NQR_line_MHz": 19.6}, "Sn": {"Vzz_1e21_V_per_m2": -16.0, "asymmetry": 0.17}, "Cl1": {"Vzz_1e21_V_per_m2": 12.5, "asymmetry": 0.33, "isotope": "35Cl", "quadrupole_coupling_size_MHz": 24.7, "highest_NQR_line_MHz": 12.6}, "Cl2": {"Vzz_1e21_V_per_m2": 12.9, "asymmetry": 0.62, "isotope": "35Cl", "quadrupole_coupling_size_MHz": 25.5, "highest_NQR_line_MHz": 13.5}, "Cl3": {"Vzz_1e21_V_per_m2": 11.3, "asymmetry": 0.64, "isotope": "35Cl", "quadrupole_coupling_size_MHz": 22.4, "highest_NQR_line_MHz": 11.9}, "Cl4": {"Vzz_1e21_V_per_m2": 10.9, "asymmetry": 0.02, "isotope": "35Cl", "quadrupole_coupling_size_MHz": 21.5, "highest_NQR_line_MHz": 10.7}}}, "structure": {"cell": {"a": 6.064, "b": 6.676, "c": 9.302, "alpha": 83.57, "beta": 86.81, "gamma": 90.15}, "sites": [["Rb", "1a", 0, 0, 0], ["Bi", "1b", 0, 0, 0.5], ["Sn", "2i", 0.5248, 0.508, 0.2455], ["Cl", "2i", 0.2348, 0.8368, 0.2885], ["Cl", "2i", 0.2557, 0.3447, 0.463], ["Cl", "2i", 0.2707, 0.865, 0.7146], ["Cl", "2i", 0.2492, 0.4, 0.0764]], "relaxed_in": "r²SCAN+rVV10", "starting_structure": "a calculated one from the Alexandria database"}, "ground_state": {"method": "r²SCAN+rVV10", "program": "dft", "energy_above_hull_meV_per_atom": 57, "magnetic_order": "none"}, "notes_on_the_results": {"notes": ["By Löwdin's projections, Bi's p orbital along the axis of Vzz holds 0.61 electrons, and the two across it 0.59 each on average. These counts move charge from anions to cations, so they compare only between sites with like neighbours, and to about 0.03 electron. In our tests an imbalance of under 0.2 electron followed the gradient poorly.", "The remaining notes are on the crystal's structure and ground state.", "The crystal's relaxation moved far from the starting structure."]}, "run_times": {"this_property": ["r²SCAN+rVV10 single point with electric field gradients (12 atoms, 108 k-points, 800 eV cutoff): 42 s on 16 vCPUs (Intel Xeon).", "r²SCAN+rVV10 single point (12 atoms, 108 k-points): 18 s on 16 vCPUs (Intel Xeon).", "Together these used 16 vCPU-minutes."]}}